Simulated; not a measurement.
{"formula": "VNiAs", "space_group": "Pnma", "property": "magnetic ground state among collinear orders", "method": {"name": "r²SCAN", "program": "dft", "known_error": "On metals of V to Ni other than oxides and halides in our tests, it told rightly whether a magnet has a net moment or is an antiferromagnet in 82 of 96, made strong magnets' net moments 14% too large on average, and gave moments to 13 of 22 that have no magnetic order. Its competing phases and elements may have used one too. Put on one zero, their energies agreed within 0.13 meV per atom in nine of ten, but about one magnetic run in fifty ended in another state."}, "notes": ["The moments are spins alone, and a site's is that within a sphere whose radius is about 0.4 of its atom's shortest bond.", "r²SCAN can give a metal moments that are too large, or that the real one lacks, and can choose the wrong order.", "r²SCAN's large moments on V made several metals' volumes over 5% too large in our tests."], "caution": "Some of these results are doubtful; see the notes after them.", "structure": {"cell": {"a": 6.081, "b": 3.7, "c": 7.058}, "sites": [["V", "4c", 0.0273, 0.25, 0.1722], ["Ni", "4c", 0.1442, 0.25, 0.5642], ["As", "4c", 0.2638, 0.25, 0.8758]], "relaxed_in": "r²SCAN", "starting_structure": "a calculated one from the Materials Project"}, "values": {"magnetic_order": "antiferromagnetic", "kind_of_order_is_decided_in_this_method": true, "net_moment_μB_per_formula_unit": 0.0, "site_moments_μB": {"V": [1.8, -1.8], "Ni": [0.15, -0.15]}, "list_of_orders": [{"order": "the ground state's order (spins opposed in 3/4 of the V–V pairs at 3.16 Å and none at 6.75 Å)", "energy_meV_per_magnetic_atom": -48}, {"order": "spins opposed in 3/4 of the V–V pairs at 3.16 Å and all at 6.75 Å", "energy_meV_per_magnetic_atom": -38}, {"order": "parallel spins", "energy_meV_per_magnetic_atom": 0}, {"order": "spins opposed in half of the V–V pairs at 3.16 Å and all at 6.75 Å", "energy_meV_per_magnetic_atom": 9.4}, {"order": "spins opposed in all of the V–V pairs at 3.16 Å and all at 6.75 Å", "energy_meV_per_magnetic_atom": 13.7}]}, "ground_state": {"method": "r²SCAN", "program": "dft", "energy_above_hull_meV_per_atom": 0}, "notes_on_the_results": {"notes": ["By their coarse meshes of k-points, the list's energies can be several meV off.", "Learned potentials relaxed some other structures of this formula and put them higher, and DFT didn't calculate them, so one may still be lower.", "Spins are opposed in half of the V–V pairs at 3.07 Å and in all at 3.23 Å.", "This is the lowest state found from 14 collinear starts. The list's distances and energies, per V, are from rougher runs with fewer k-points, on the structure relaxed from parallel spins. With the two compared states relaxed and with the full k-points, this state lies 71 meV per V below parallel spins. The list leaves out further states, from +22 up.", "In its magnetic order, a distortion shifts atoms by up to 0.01 Å, which is averaged out in the structure that is given."]}}